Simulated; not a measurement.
{"formula": "Tl2BiCuCl6", "space_group": "I4mm", "property": "spin–orbit splittings at the band edges", "method": {"name": "r²SCAN with spin–orbit coupling", "program": "dft", "known_error": "In our tests on 11 semiconductors with no atom heavier than tellurium, r²SCAN's split-off energies were typically 5% under the measured ones (in Carrier and Wei, arXiv:cond-mat/0403409), while its gaps are usually too narrow, and its spin splittings have had only one test against measurement (Sakano et al., arXiv:1205.3005)."}, "notes": ["The bands, and so the gap, were made self-consistent with spin–orbit coupling, with no atom moved.", "Coordinates of k are in the reciprocal axes of the conventional cell.", "The remaining notes are on the crystal's structure and ground state.", "r²SCAN binds monovalent Cu in halides too weakly against divalent Cu and the metal, by 0.3 to 0.5 eV for each Cu atom in our tests against measurement. So it makes the real CuCl, CuBr and CuI unstable, and halides with less Cu too stable.", "r²SCAN+rVV10 puts Cu's and Ag's filled d levels too high, so such a compound's gap is typically 1 to 2 eV too narrow, and can close.", "With spin–orbit coupling a gap in r²SCAN+rVV10 is usually too narrow, so it needn't be nearer the real one than the gap without."], "caution": "Some of these results are doubtful; see the notes after them.", "structure": {"cell": {"a": 7.251, "c": 10.286}, "sites": [["Tl", "4b", 0, 0.5, 0], ["Bi", "2a", 0, 0, 0.2252], ["Cu", "2a", 0, 0, 0.7261], ["Cl", "2a", 0, 0, 0.4854], ["Cl", "2a", 0, 0, 0.962], ["Cl", "8c", 0.2375, 0.2375, 0.719]], "relaxed_in": "r²SCAN+rVV10", "starting_structure": "a calculated one from the Alexandria database"}, "values": {"r²SCAN_gap_without_the_coupling_eV": 1.2, "r²SCAN_gap_with_the_coupling_eV": 0.83, "valence_top_at": "zone-boundary point k = (0.5, 0.5, 0)", "conduction_bottom_at": "Γ", "valence_spin_splitting_meV": 0, "valence_spin_splitting_coefficient_α_eV_Å": "under 0.05", "conduction_spin_splitting_meV": 0, "conduction_spin_splitting_coefficient_α_eV_Å": 0.15}, "ground_state": {"method": "r²SCAN+rVV10", "program": "dft", "energy_above_hull_meV_per_atom": 54, "magnetic_order": "none"}, "notes_on_the_results": {"notes": ["r²SCAN's gap with the coupling, 0.83 eV, is well under HSE06's with spin–orbit coupling, 1.54, which can make the spin splittings many times too large.", "Without the coupling, neither edge is a threefold level that lies clear of the other bands, so no split-off energy is given.", "Spins at the valence edge: the band's two branches lie within 1 meV of each other. Near the zone-boundary point k = (0.5, 0.5, 0) they have no splitting that is linear in k, or one with a coefficient under 0.05 eV Å. The fit gives about 0.039, which is too small to be resolved here.", "Spins at the conduction edge: the band's two branches lie within 1 meV of each other. Near Γ they part by 2αk, with a linear coefficient α of 0.15 eV Å across [0 0 1] and next to nothing along it. The spins circle round the point at right angles to k, in Rashba's pattern. Their component along any one axis makes up at most 50% of their squared length, with each direction of k weighted by its splitting squared. Rashba's pattern makes up 100% of the spins' squared length, with the same weights.", "The remaining notes are on the crystal's structure and ground state.", "The crystal's relaxation moved far from the starting structure."]}, "run_times": {"this_property": ["r²SCAN single point, 2 runs (10 atoms): 13 s (75 k-points) and 17 s (5×5×5 k-mesh) on 4 vCPUs (Intel Xeon).", "r²SCAN single point with band energies, 2 runs (10 atoms, 75 k-points): 17 s (bands at 44 k-points) and 29 s (bands at 35 k-points) on 4 vCPUs (Intel Xeon).", "r²SCAN+SOC single point with band energies (10 atoms, 75 k-points, with a search for the band edges over many further k-points): 57 s on 16 vCPUs (Intel Xeon).", "Together these used 20 vCPU-minutes."]}}